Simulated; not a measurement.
{"material": "Sr₀.₅Pb₀.₅Zr₀.₅Hf₀.₅O₃/KNbO₃ on KNbO₃(001)", "family": "junctions of perovskite oxides", "design": {"substrate": "KNbO3", "face": "001", "first": "Sr0.5Pb0.5Zr0.5Hf0.5O3", "second": "KNbO3"}, "junction": "Sr₀.₅Pb₀.₅Zr₀.₅Hf₀.₅O₃/KNbO₃ on KNbO₃(001)", "structure": "perovskite", "substrate": "KNbO₃", "face": "(001)", "method": {"program": "dft", "version": "0.2.0 for most permittivities and relaxations of superlattices", "settings": "PAW at 520 eV. Each layer is relaxed in r²SCAN as a strained bulk crystal. Its band edges are those of a dielectric-dependent hybrid, which is PBE0 with its share of exact exchange set once to the inverse of the layer's electronic permittivity in r²SCAN. r²SCAN adds the shifts from a finer k-mesh and from spin–orbit coupling. The potentials at the atoms of an r²SCAN superlattice line up the two layers, whose middles are held while the interfaces relax, and the barriers are the mean of its two interfaces'."}, "check_against_measurements": {"summary": "The barrier for holes was compared with five measured junctions (Schafranek et al., 2011; Treske et al., 2015; Baniecki et al., 2017; Kim et al., 2019; Hoffmann et al., 2026), which are too few for a verdict. Two of the five are photoemission values that their authors think 0.3 and 0.4 eV too small, and two more junctions were left out since laboratories disagree. Its mean error was 0.58 eV in a value, more than the measured values' mean size of 0.34 eV, and 0.43 eV in a change between two junctions, which beats predicting no change (0.73 eV) only through one of the five. Two barriers calculated as 1.1 eV were measured as 0.16 and 0.30 eV, and one calculated as −0.54 eV as 0.15 eV. HSE06, which hadn't been chosen beforehand, did better on the same five, with 0.37 eV in a value and 0.16 eV in a change. The barrier for electrons did worse than predicting no change, with a mean error of 1.2 eV on six junctions, whose values were derived from valence offsets and gaps, or from tunnelling fits that their authors call underestimates (Kim et al., 2017 and 2019; Cho et al., 2021). Alloys and the gaps are unchecked.", "properties": {"barrier for holes": {"bar": "missed, with too few cases, an error in a change of 0.43 eV, against a bar of 0.35 and 0.73 for predicting no change, and an error in a value of 0.58 eV, against a bar of 0.17", "least_change_taken_as_resolved": "0.75 eV"}}, "failed": {"barrier for electrons": "an error in a change of 0.83 eV, against a bar of 0.13 and 0.27 for predicting no change"}}, "warnings": "An alloy is one small ordered cell, the interfaces are undoped, and the atoms don't vibrate. Whether a layer could be grown, or would relax its strain, separate or take another structure, is untested. Each bulk layer keeps a centre of inversion, so a ferroelectric is calculated unpolarised. The superlattice's free planes can polarise. In five junctions with a titanate, barring their moves in the plane changed the r²SCAN line-up by up to 0.05 eV. Relaxed in the DFT code's r²SCAN, eleven alloys' lattice constants lay from 0.1% below to 0.8% above the interpolated ones, so an alloy's strains can be out by that much. Two B cations in equal amounts are in rock-salt order, whose gap may be far from a random alloy's. The layers share an AO plane at one interface and a BO₂ plane at the other, and the barriers are the mean of the two. Those planes leave no charge even where the cations' valences differ, so any electron gas is left out.", "definitions": "The barrier for electrons is the second layer's conduction edge less the first's, and that for holes is the first's valence edge less the second's. Of the four methods, the last is the result, and the only one that the check against measurements speaks of. The substrate only sets the lattice in the plane. Strain is positive under tension, against a lattice that in an alloy is interpolated linearly between calculated ones.", "barriers_from_the_first_layer_into_the_second_eV": {"r²SCAN": {"electrons": -2.437, "holes": 0.721}, "HSE06": {"electrons": -2.441, "holes": 0.984}, "dielectric-dependent hybrid": {"electrons": -2.482, "holes": 0.793}, "that hybrid with spin–orbit coupling": {"electrons": -1.831, "holes": 0.793}}, "calculated_alignment": "staggered (type II)", "layers": [{"material": "Sr₀.₅Pb₀.₅Zr₀.₅Hf₀.₅O₃", "is_an_ordered_model_of_an_alloy": true, "strains_along_the_cell_vectors_in_the_plane_percent": [-2.77, -2.77], "principal_strains_in_the_plane_percent": [-2.77, -2.77], "strain_along_the_growth_percent": 2.76, "mean_bonds_A": {"Zr–O": 2.086, "Hf–O": 2.07}, "mean_B_O_B_angles_degrees": {"in the plane": 152.9, "across the plane": 168.6}, "electronic_permittivity_r2scan": 5.0, "share_of_exact_exchange": 0.2, "orbitals_of_the_edges_r2scan": {"valence": {"O 2p": 0.752, "Pb 6s": 0.241}, "conduction": {"O 2s": 0.081, "O 2p": 0.071, "Zr 5s": 0.006, "Zr 4d": 0.149, "Hf 5d": 0.098, "Pb 6p": 0.582}}, "gap_eV": {"r²SCAN": 3.663, "HSE06": 4.285, "dielectric-dependent hybrid": 4.623, "that hybrid with spin–orbit coupling": 3.928}, "structure_before_relaxing_A": {"symbols": ["O", "O", "O", "O", "O", "O", "O", "O", "O", "O", "O", "O", "Zr", "Hf", "Hf", "Zr", "Sr", "Pb", "Sr", "Pb"], "cell": [[5.652, 0.0, 0.0], [0.0, 5.652, 0.0], [0.0, 0.0, 8.360718]], "positions": [[1.2717, 1.5543, -0.209013], [4.0977, 1.2717, 0.209013], [1.5543, 4.3803, -0.209013], [4.3803, 4.0977, 0.209013], [0.282606, 0.0, 2.090179], [2.543394, 2.826, 2.090179], [1.5543, 1.2717, 4.389372], [4.3803, 1.5543, 3.971345], [1.2717, 4.0977, 4.389372], [4.0977, 4.3803, 3.971345], [-0.282606, 0.0, 6.270538], [3.108606, 2.826, 6.270538], [0.0, 0.0, 0.0], [2.826, 2.826, 0.0], [0.0, 0.0, 4.180359], [2.826, 2.826, 4.180359], [2.826, 0.0, 2.090179], [0.0, 2.826, 2.090179], [2.826, 0.0, 6.270538], [0.0, 2.826, 6.270538]]}, "structure_after_relaxing_A": {"symbols": ["O", "O", "O", "O", "O", "O", "O", "O", "O", "O", "O", "O", "Zr", "Hf", "Hf", "Zr", "Sr", "Pb", "Sr", "Pb"], "cell": [[5.652, 0.0, 0.0], [0.0, 5.652, 0.0], [-0.02989, -0.040738, 8.448039]], "positions": [[1.061247, 1.703072, 8.441728], [3.889728, 1.072605, 0.152523], [1.732382, 4.538658, 8.295516], [4.560864, 3.908191, 0.006311], [0.125154, -0.173892, 2.12117], [2.654268, 2.945651, 2.100024], [1.736724, 1.045095, 4.226956], [4.533052, 1.692916, 4.039292], [1.089058, 3.918347, 4.408747], [3.885387, 4.566167, 4.221083], [5.496957, 0.133155, 6.326869], [2.967843, 2.665611, 6.348015], [-0.0, -0.0, 0.0], [2.826, 2.826, -0.0], [-0.014945, -0.020369, 4.22402], [2.811055, 2.805631, 4.22402], [2.808267, -0.021926, 2.130658], [0.061822, 2.887105, 2.095091], [2.813844, -0.018811, 6.317381], [-0.091712, 2.724158, 6.352948]]}}, {"material": "KNbO₃", "is_an_ordered_model_of_an_alloy": false, "strains_along_the_cell_vectors_in_the_plane_percent": [0.0, 0.0], "principal_strains_in_the_plane_percent": [0.0, 0.0], "strain_along_the_growth_percent": 0.0, "mean_bonds_A": {"Nb–O": 1.998}, "mean_B_O_B_angles_degrees": {"in the plane": 180.0, "across the plane": 180.0}, "electronic_permittivity_r2scan": 5.73, "share_of_exact_exchange": 0.174, "orbitals_of_the_edges_r2scan": {"valence": {"O 2p": 1.0}, "conduction": {"Nb 4d": 1.0}}, "gap_eV": {"r²SCAN": 1.947, "HSE06": 2.828, "dielectric-dependent hybrid": 2.934, "that hybrid with spin–orbit coupling": 2.889}, "structure_before_relaxing_A": {"symbols": ["O", "O", "O", "O", "O", "O", "O", "O", "O", "O", "O", "O", "Nb", "Nb", "Nb", "Nb", "K", "K", "K", "K"], "cell": [[5.652, 0.0, 0.0], [0.0, 5.652, 0.0], [0.0, 0.0, 7.992]], "positions": [[1.2717, 1.5543, -0.199828], [4.0977, 1.2717, 0.199828], [1.5543, 4.3803, -0.199828], [4.3803, 4.0977, 0.199828], [0.28256, 0.0, 1.998], [2.54344, 2.826, 1.998], [1.2717, 1.5543, 4.195828], [4.0977, 1.2717, 3.796172], [1.5543, 4.3803, 4.195828], [4.3803, 4.0977, 3.796172], [-0.28256, 0.0, 5.994], [3.10856, 2.826, 5.994], [0.0, 0.0, 0.0], [2.826, 2.826, 0.0], [0.0, 0.0, 3.996], [2.826, 2.826, 3.996], [2.826, 0.0, 1.998], [0.0, 2.826, 1.998], [2.826, 0.0, 5.994], [0.0, 2.826, 5.994]]}, "structure_after_relaxing_A": {"symbols": ["O", "O", "O", "O", "O", "O", "O", "O", "O", "O", "O", "O", "Nb", "Nb", "Nb", "Nb", "K", "K", "K", "K"], "cell": [[5.652, 0.0, 0.0], [0.0, 5.652, 0.0], [0.0, 0.0, 7.992261]], "positions": [[1.413109, 1.412932, 7.992041], [4.239109, 1.413068, 0.00022], [1.412891, 4.238932, 7.992041], [4.238891, 4.239068, 0.00022], [-0.000508, -0.000347, 1.998065], [2.826508, 2.825653, 1.998065], [1.413109, 1.412932, 3.99635], [4.239109, 1.413068, 3.99591], [1.412891, 4.238932, 3.99635], [4.238891, 4.239068, 3.99591], [5.652508, 0.000347, 5.994196], [2.825492, 2.826347, 5.994196], [0.0, -0.0, 0.0], [2.826, 2.826, 0.0], [0.0, -0.0, 3.99613], [2.826, 2.826, 3.99613], [2.825328, -0.000307, 1.998065], [0.000672, 2.825693, 1.998065], [2.826672, 0.000307, 5.994196], [-0.000672, 2.826307, 5.994196]]}}], "superlattice": {"thicknesses_A": {"KNbO₃": 22.0, "Sr₀.₅Pb₀.₅Zr₀.₅Hf₀.₅O₃": 27.5}, "atoms_held": [1, 3, 6, 8, 11, 14, 17, 20, 23, 26, 29, 31, 34, 36, 39, 42, 45, 48, 51, 53, 56, 59, 63, 66, 70, 73, 76, 79, 82, 85, 89, 92, 95, 98, 102, 105, 108, 111, 115, 118], "structure_before_relaxing_A": {"symbols": ["O", "O", "O", "O", "O", "O", "O", "O", "O", "O", "O", "O", "O", "O", "O", "O", "O", "O", "O", "O", "O", "O", "O", "O", "O", "O", "O", "O", "O", "O", "O", "O", "O", "Nb", "Nb", "Nb", "Nb", "Nb", "Nb", "Nb", "Nb", "Nb", "Nb", "Nb", "K", "K", "K", "K", "K", "K", "K", "K", "K", "K", "K", "O", "O", "O", "O", "O", "O", "O", "O", "O", "O", "O", "O", "O", "O", "O", "O", "O", "O", "O", "O", "O", "O", "O", "O", "O", "O", "O", "O", "O", "O", "O", "O", "O", "O", "O", "O", "O", "O", "O", "Zr", "Zr", "Zr", "Hf", "Hf", "Hf", "Hf", "Hf", "Hf", "Hf", "Zr", "Zr", "Zr", "Sr", "Sr", "Sr", "Pb", "Pb", "Pb", "Sr", "Sr", "Sr", "Sr", "Pb", "Pb", "Pb"], "cell": [[5.652, 0.0, 0.0], [0.0, 5.652, 0.0], [-0.097142, -0.132398, 49.434844]], "positions": [[1.315967, 1.280534, 49.434625], [1.413109, 1.412932, 7.992041], [1.413109, 1.412932, 15.984302], [4.239109, 1.413068, 7.992481], [4.239109, 1.413068, 15.984742], [1.315749, 4.106534, 49.434625], [1.412891, 4.238932, 7.992041], [1.412891, 4.238932, 15.984302], [4.238891, 4.239068, 7.992481], [4.238891, 4.239068, 15.984742], [-0.000508, -0.000347, 1.998065], [-0.000508, -0.000347, 9.990326], [-0.000508, -0.000347, 17.982587], [2.826508, 2.825653, 1.998065], [2.826508, 2.825653, 9.990326], [2.826508, 2.825653, 17.982587], [1.413109, 1.412932, 3.99635], [1.413109, 1.412932, 11.988611], [1.413109, 1.412932, 19.980872], [4.239109, 1.413068, 3.99591], [4.239109, 1.413068, 11.988171], [4.239109, 1.413068, 19.980432], [1.412891, 4.238932, 3.99635], [1.412891, 4.238932, 11.988611], [1.412891, 4.238932, 19.980872], [4.238891, 4.239068, 3.99591], [4.238891, 4.239068, 11.988171], [4.238891, 4.239068, 19.980432], [0.000508, 0.000347, 5.994196], [0.000508, 0.000347, 13.986457], [2.825492, 2.826347, 5.994196], [2.825492, 2.826347, 13.986457], [2.825492, 2.826347, 21.978718], [-0.0, -0.0, 0.0], [-0.0, -0.0, 7.992261], [-0.0, -0.0, 15.984522], [2.826, 2.826, 7.992261], [2.826, 2.826, 15.984522], [-0.0, -0.0, 3.99613], [-0.0, -0.0, 11.988391], [-0.0, -0.0, 19.980652], [2.826, 2.826, 3.99613], [2.826, 2.826, 11.988391], [2.826, 2.826, 19.980652], [2.825328, -0.000307, 1.998065], [2.825328, -0.000307, 9.990326], [2.825328, -0.000307, 17.982587], [0.000672, 2.825693, 1.998065], [0.000672, 2.825693, 9.990326], [0.000672, 2.825693, 17.982587], [2.826672, 0.000307, 5.994196], [2.826672, 0.000307, 13.986457], [-0.000672, 2.826307, 5.994196], [-0.000672, 2.826307, 13.986457], [-0.000672, 2.826307, 21.978718], [1.083664, 1.733625, 24.084416], [1.053774, 1.692887, 32.532455], [1.023884, 1.652149, 40.980494], [3.882255, 1.06242, 24.24325], [3.852365, 1.021682, 32.691289], [3.822475, 0.980944, 41.139328], [3.889728, 1.072605, 0.152523], [1.754799, 4.569211, 23.938204], [1.724909, 4.528473, 32.386243], [1.695019, 4.487735, 40.834282], [4.553391, 3.898006, 24.097038], [4.523501, 3.857268, 32.545077], [4.493611, 3.81653, 40.993116], [4.560864, 3.908191, 0.006311], [0.117681, 5.467923, 26.211897], [0.087791, 5.427185, 34.659936], [0.057901, 5.386447, 43.107975], [2.646795, 2.935466, 26.190751], [2.616905, 2.894728, 34.63879], [2.587015, 2.85399, 43.086829], [1.729251, 1.03491, 28.317683], [1.699361, 0.994172, 36.765722], [1.669471, 0.953434, 45.213761], [4.525579, 1.682731, 28.130019], [4.495689, 1.641993, 36.578058], [4.465799, 1.601255, 45.026097], [1.081585, 3.908162, 28.499474], [1.051695, 3.867424, 36.947513], [1.021805, 3.826686, 45.395552], [3.877914, 4.555982, 28.31181], [3.848024, 4.515244, 36.759849], [3.818134, 4.474506, 45.207888], [5.519374, 0.163708, 21.969557], [5.489484, 0.12297, 30.417596], [5.459594, 0.082232, 38.865635], [5.429704, 0.041494, 47.313674], [2.96037, 2.655426, 30.438742], [2.93048, 2.614688, 38.886781], [2.90059, 2.57395, 47.33482], [-0.007473, -0.010185, 24.090727], [-0.037363, -0.050923, 32.538766], [-0.067253, -0.091661, 40.986805], [2.818527, 2.815815, 24.090727], [2.788637, 2.775077, 32.538766], [2.758747, 2.734339, 40.986805], [2.826, 2.826, -0.0], [-0.022418, -0.030554, 28.314747], [-0.052308, -0.071292, 36.762786], [-0.082198, -0.11203, 45.210825], [2.803582, 2.795446, 28.314747], [2.773692, 2.754708, 36.762786], [2.743802, 2.71397, 45.210825], [2.800794, -0.032111, 26.221385], [2.770904, -0.072849, 34.669424], [2.741014, -0.113587, 43.117463], [0.054349, 2.87692, 26.185818], [0.024459, 2.836182, 34.633857], [-0.005431, 2.795444, 43.081896], [2.836261, 0.011742, 21.960069], [2.806371, -0.028996, 30.408108], [2.776481, -0.069734, 38.856147], [2.746591, -0.110472, 47.304186], [5.552815, 2.713973, 30.443675], [5.522925, 2.673235, 38.891714], [5.493035, 2.632497, 47.339753]]}, "structure_after_relaxing_A": {"symbols": ["O", "O", "O", "O", "O", "O", "O", "O", "O", "O", "O", "O", "O", "O", "O", "O", "O", "O", "O", "O", "O", "O", "O", "O", "O", "O", "O", "O", "O", "O", "O", "O", "O", "Nb", "Nb", "Nb", "Nb", "Nb", "Nb", "Nb", "Nb", "Nb", "Nb", "Nb", "K", "K", "K", "K", "K", "K", "K", "K", "K", "K", "K", "O", "O", "O", "O", "O", "O", "O", "O", "O", "O", "O", "O", "O", "O", "O", "O", "O", "O", "O", "O", "O", "O", "O", "O", "O", "O", "O", "O", "O", "O", "O", "O", "O", "O", "O", "O", "O", "O", "O", "Zr", "Zr", "Zr", "Hf", "Hf", "Hf", "Hf", "Hf", "Hf", "Hf", "Zr", "Zr", "Zr", "Sr", "Sr", "Sr", "Pb", "Pb", "Pb", "Sr", "Sr", "Sr", "Sr", "Pb", "Pb", "Pb"], "cell": [[5.652, 0.0, 0.0], [0.0, 5.652, 0.0], [-0.097142, -0.132398, 49.434844]], "positions": [[1.20155, 1.343912, 49.292383], [1.413109, 1.412932, 7.992041], [1.412212, 1.448225, 15.98813], [4.239109, 1.413068, 7.992481], [4.239384, 1.450721, 15.993289], [1.410177, 4.268139, 49.222078], [1.412891, 4.238932, 7.992041], [1.413736, 4.276716, 15.981527], [4.238891, 4.239068, 7.992481], [4.240425, 4.27258, 15.985793], [0.028508, -0.024809, 1.960359], [-0.000508, -0.000347, 9.990326], [-0.00667, 0.000117, 17.984969], [2.815694, 2.827285, 2.038275], [2.826508, 2.825653, 9.990326], [2.803001, 2.848331, 17.983795], [1.413453, 1.373528, 3.996836], [1.413109, 1.412932, 11.988611], [1.422374, 1.374779, 20.012717], [4.252583, 1.377863, 3.983111], [4.239109, 1.413068, 11.988171], [4.20744, 1.408145, 19.960754], [1.409062, 4.209774, 4.010462], [1.412891, 4.238932, 11.988611], [1.387051, 4.237582, 20.036348], [4.244656, 4.214905, 3.997904], [4.238891, 4.239068, 11.988171], [4.168209, 4.276805, 20.014393], [-0.000815, -0.006361, 5.990409], [0.000508, 0.000347, 13.986457], [2.830995, 2.808124, 6.007146], [2.825492, 2.826347, 13.986457], [2.837647, 2.763478, 21.945574], [-0.003901, 0.011196, -0.001235], [0.0, 0.0, 7.992261], [0.003923, -0.118806, 15.984316], [2.826, 2.826, 7.992261], [2.82858, 2.70889, 15.986964], [0.004482, 0.119821, 4.013923], [0.0, 0.0, 11.988391], [0.101006, -0.003483, 19.993977], [2.826777, 2.955676, 3.978023], [2.826, 2.826, 11.988391], [2.930426, 2.820431, 19.995946], [2.827391, 0.037756, 1.993759], [2.825328, -0.000307, 9.990326], [2.848969, -0.029253, 17.966095], [-0.002564, 2.853422, 1.986832], [0.000672, 2.825693, 9.990326], [0.026088, 2.795533, 17.983346], [2.828479, 0.029704, 6.005169], [2.826672, 0.000307, 13.986457], [0.000407, 2.854372, 6.005656], [-0.000672, 2.826307, 13.986457], [0.037019, 2.836555, 22.023959], [1.12901, 1.693754, 24.179182], [1.053774, 1.692887, 32.532455], [1.021411, 1.649058, 40.982605], [3.903334, 1.086925, 24.126646], [3.852365, 1.021682, 32.691289], [3.815943, 0.974666, 41.129969], [4.161542, 1.26794, -0.077411], [1.753541, 4.570946, 23.929893], [1.724909, 4.528473, 32.386243], [1.69081, 4.484126, 40.844607], [4.509757, 3.949808, 24.16608], [4.523501, 3.857268, 32.545077], [4.49008, 3.814882, 40.995106], [4.377505, 4.184161, -0.139128], [0.100909, 5.487425, 26.213532], [0.087791, 5.427185, 34.659936], [0.039016, 5.396381, 43.11452], [2.675287, 2.930183, 26.189772], [2.616905, 2.894728, 34.63879], [2.5995, 2.83549, 43.084415], [1.735268, 1.038456, 28.305523], [1.699361, 0.994172, 36.765722], [1.681022, 0.933976, 45.213637], [4.533309, 1.692863, 28.145031], [4.495689, 1.641993, 36.578058], [4.488655, 1.620056, 45.100724], [1.087153, 3.91615, 28.499216], [1.051695, 3.867424, 36.947513], [0.981137, 3.784917, 45.355571], [3.878236, 4.565447, 28.307115], [3.848024, 4.515244, 36.759849], [3.801339, 4.485384, 45.206174], [5.559938, 0.027303, 21.930624], [5.495436, 0.124505, 30.41766], [5.459594, 0.082232, 38.865635], [5.494768, -0.029467, 47.320363], [2.958442, 2.659738, 30.438152], [2.93048, 2.614688, 38.886781], [2.857975, 2.635832, 47.302559], [0.010554, -0.005868, 24.116446], [-0.037363, -0.050923, 32.538766], [-0.071987, -0.09236, 40.987419], [2.820647, 2.83022, 24.110417], [2.788637, 2.775077, 32.538766], [2.756973, 2.729921, 40.981953], [2.822067, 2.837151, -0.039111], [-0.019619, -0.025814, 28.31672], [-0.052308, -0.071292, 36.762786], [-0.083247, -0.117388, 45.225702], [2.805845, 2.801454, 28.314486], [2.773692, 2.754708, 36.762786], [2.737833, 2.712153, 45.205281], [2.815319, -0.01631, 26.191651], [2.770904, -0.072849, 34.669424], [2.733551, -0.121865, 43.10712], [0.043179, 2.872503, 26.169822], [0.024459, 2.836182, 34.633857], [-0.013174, 2.79326, 43.08578], [2.899226, 0.016356, 22.011904], [2.805858, -0.026173, 30.402818], [2.776481, -0.069734, 38.856147], [2.732638, -0.118769, 47.349636], [5.55517, 2.718642, 30.435853], [5.522925, 2.673235, 38.891714], [5.494996, 2.65101, 47.28997]]}}, "run_times": ["r²SCAN relaxation of a strained layer in the DFT code, 4 runs (20 atoms): 16 to 96 s each on 16 vCPUs (AMD EPYC, Intel Xeon).", "r²SCAN bands and permittivity of a strained layer in the DFT code, 2 runs (20 atoms): 78 to 134 s each on 16 vCPUs (Intel Xeon).", "r²SCAN, HSE06, dielectric-dependent hybrid and spin–orbit levels of a strained layer in the DFT code, 2 runs (20 atoms): 92 to 274 s each on 16 vCPUs (AMD EPYC, Intel Xeon).", "r²SCAN relaxation of the superlattice (120 atoms): 284 s on 16 vCPUs (Intel Xeon)."]}